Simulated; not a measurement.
{"formula": "K2PuCl6", "space_group": "C2/m", "property": "magnetic ordering temperature, exchange couplings and magnons", "method": {"name": "r²SCAN+U (U = 1 eV on Pu) fit to collinear orders' energies, with a classical Monte Carlo", "program": "The DFT code and UppASD 6.0.2", "known_error": "Our tests had too few crystals with such spins to give its error."}, "notes": ["These values belong to the calculated collinear order, which may well not be the real one, and another order would have others.", "The couplings are from the energies of collinear orders, with the relaxed crystal held. 14 runs were made, in cells of up to 36 atoms. The k-meshes have 9 to 18 points.", "The Curie–Weiss temperature is much rougher than an ordering temperature, and can have the wrong sign where couplings compete.", "With the same couplings, quantum spins S would have mean-field and Curie–Weiss temperatures (S + 1)/S times as large as these classical ones.", "With a U the couplings and magnons may still be too strong. Classical spins order too low, which can hide that in the temperature.", "The remaining notes are on the crystal's structure and ground state.", "A real form can lie above another if it is made at high pressure or temperature. DFT can also misrank two forms, as r²SCAN puts rutile above anatase, and hcp Co above bcc.", "With spin–orbit coupling a gap in r²SCAN+U is usually too narrow, so it needn't be nearer the real one than the gap without.", "r²SCAN+U can choose the wrong magnetic order, or give one to a crystal that really has none."], "caution": "Some of these results are doubtful; see the notes after them.", "values": {"curie_temperature_K": null}, "structure": {"cell": {"a": 12.845, "b": 7.346, "c": 7.396, "beta": 126.44}, "sites": [["K", "4i", 0.2506, 0, 0.7362], ["Pu", "2a", 0, 0, 0], ["Cl", "4i", 0.2423, 0, 0.1515], ["Cl", "8j", 0.0504, 0.2519, 0.2886]], "relaxed_in": "r²SCAN+U (U = 1 eV on Pu)", "starting_structure": "a measured one from the Crystallography Open Database"}, "ground_state": {"method": "r²SCAN+U", "program": "dft", "energy_above_hull_meV_per_atom": 17, "magnetic_order": "ferromagnetic", "kind_of_order_is_decided_in_this_method": false}, "notes_on_the_results": {"notes": ["Because of the f moments of Pu, none of the figures below is given as a value.", "They are fitted to E = −Σ J e·e over pairs of unit vectors, so a positive J favours parallel spins. There are 4 couplings, out to 7.4 Å, which take in those of longer bonds. The fit misses the energies by 0.00 meV per spin, where those energies span 0.30 meV per spin. The spins are Pu 4.0 μB, by the orders' net moments. Spin–orbit coupling is left out, and the functional describes the f moments of Pu badly, so what follows may be far from the truth.", "The chief couplings in meV, each with the first atom's number of such neighbours: Pu–Pu +0.03 (4 at 7.28 Å), +0.06 (2 at 7.35 Å), +0.05 (4 at 7.40 Å), −0.01 (2 at 7.40 Å).", "All of one atom's couplings add up to: Pu +0.40 meV.", "In the model this order is stable against every small turn, so no spiral, canting or other order lies lower.", "In a classical Monte Carlo (UppASD) it orders at 1.2 K, against 1.5 K in mean field. The Curie–Weiss temperature is +1.5 K.", "Magnons, by UppASD's linear spin-wave theory without anisotropy: their band is 0.31 meV wide, and the stiffness D of ħω = Dq² is 1.5 meV Å², the geometric mean of three principal values that run from 0.64 to 2.6. That is an exchange stiffness A of 0.01 pJ/m.", "The remaining notes are on the crystal's structure and ground state.", "The crystal's relaxation moved far from the starting structure.", "Started from a learned potential's guess instead, DFT relaxes the crystal into another form, with space group C2/m and 31.05 Å³ per atom, which is 6 meV per atom lower.", "The crystal lies 17 meV per atom above another structure of this formula, one from Alexandria in space group P2_1/c.", "The ground state's moments on plutonium are the spins alone, without the orbital moments that spin–orbit coupling brings. The real moments on plutonium, and their order, may be quite different, or they may vanish.", "The magnetic order is undecided, since the lowest states are too close to rank with confidence. The spins lie 7.3 Å or more apart and hardly couple, so they would be paramagnetic at all but the lowest temperatures."]}, "run_times": {"this_property": ["r²SCAN+U single point, 8 runs (spin-polarised): from 21 s (18 atoms, 18 k-points) to 85 s (36 atoms, 12 k-points) on 16 vCPUs (AMD EPYC), summing to 5.7 min.", "r²SCAN+U single point, 6 runs (18 atoms, 18 k-points, spin-polarised): 47 to 79 s each on 4 vCPUs (AMD EPYC), summing to 5.8 min.", "UppASD, classical Heisenberg Monte Carlo temperature scan with the model's ground state and spin waves (1 spin and 6 couplings per cell, supercells of some thousands of spins): 22 s on 16 vCPUs (Intel Xeon).", "Together these used 2.0 vCPU-hours."]}}